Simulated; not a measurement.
{"formula": "AgRuO4", "space_group": "I4_1/a", "property": "surface energy and work function", "of": {"face": "(1 0 1)", "termination": "O, with O at 0.32 Å, Ru at 1.09 Å, O at 1.43 Å, O at 2.60 Å and Ag at 3.44 Å beneath it as cut"}, "method": {"name": "r²SCAN on a slab", "program": "dft", "known_error": "In our r²SCAN tests on four faces of Fe and Ni, work functions were 0.25 to 1.0 eV too low, and Fe's mean surface energy matched measurement; other magnets' are untested."}, "notes": ["The slab was started in the crystal's magnetic order, and no other was tried at the face.", "The surface stress is rough: in our test on one face of a metal, it went from 0.8 to 1.9 N/m with the mesh and the thickness.", "The cut isn't flat, but goes round some atoms.", "The cut breaks 30.4 Ag–O (2.41 to 2.53 Å) bonds per nm², for the two new faces together.", "The slab is bare and stoichiometric. A learned potential (PET-OMat) chose its cut and starting positions, from which r²SCAN relaxed it, with its middle held. A reconstruction may have been missed, and no other thickness was tried.", "The remaining notes are on the crystal's structure and ground state.", "Without a U, r²SCAN can turn an insulating oxide or halide with moments into a metal.", "r²SCAN can give a metal moments that are too large, or that the real one lacks, and can choose the wrong order."], "caution": "Some of these results are doubtful; see the notes after them.", "structure": {"origin_choice": 2, "cell": {"a": 5.134, "c": 11.762}, "sites": [["Ag", "4a", 0, 0.25, 0.125], ["Ru", "4b", 0, 0.25, 0.625], ["O", "16f", 0.1514, 0.0077, 0.7047]], "relaxed_in": "r²SCAN", "starting_structure": "a calculated one from the Materials Project", "slab": {"atoms": 72, "thickness_A": 14.1, "surface_cell": {"a": 6.92, "b": 10.27, "gamma": 67.9}}}, "values": {"surface_energy_J_per_m2": 0.58, "work_function_eV": 6.32, "tensile_surface_stress_averaged_over_directions_N_per_m": -0.2, "outer_atoms_move_out_from_slab_middle_A": {"O": 0.01}}, "ground_state": {"method": "r²SCAN", "program": "dft", "energy_above_hull_meV_per_atom": 15, "magnetic_order": "antiferromagnetic"}, "notes_on_the_results": {"notes": ["Relaxing moves O atoms by up to 1.4 Å, so the values are of a face that has rearranged, and may no longer end as it was cut.", "Another cut of this face gives 0.36 J/m².", "The remaining notes are on the crystal's structure and ground state.", "In its magnetic order, a distortion strains the crystal by up to 0.3%, which is averaged out in the structure that is given."]}, "run_times": {"this_property": ["The learned potential PET-OMat, first guess at the structure, which DFT may not use (24 atoms): 13 s on 4 vCPUs (Intel Xeon).", "The learned potential PET-OMat, screening and relaxations of candidate slabs, 4 runs: from 2.9 min (at most 96 atoms, 1 face) to 12 min (at most 96 atoms, 6 faces) on 16 vCPUs, summing to 28 min.", "r²SCAN relaxation in a fixed cell, 5 runs (spin-polarised, cell with vacuum): from 90 s (48 atoms, 25 k-points, 6 steps) to 15 min (72 atoms, 24 k-points, 18 steps) on 16 vCPUs, summing to 38 min.", "r²SCAN single point, 8 runs (spin-polarised): from 88 s (24 atoms, 672 k-points) to 8.2 min (96 atoms, 36 k-points, cell with vacuum) on 16 vCPUs, summing to 32 min.", "Together these used 26 vCPU-hours.", "These runs were for 5 cuts of its faces together."]}}